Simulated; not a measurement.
{"defect": "C in place of Hf", "place": "1.2 Å into the amorphous HfO₂ from interface 1, amorphous InGaZn₄O₇ under amorphous HfO₂", "stack": "amorphous HfO₂ on amorphous InGaZn₄O₇", "series": ["an impurity on one Hf site of amorphous HfO₂ (at atom Hf175) in a stack of amorphous HfO₂ on amorphous InGaZn₄O₇, by its element"], "model": "The clean cell has 263 atoms and is 11.0 × 11.0 Å in the plane. It repeats 14 Å of amorphous InGaZn₄O₇ and 12 Å of amorphous HfO₂, with no vacuum. The periodic stack has 14 Å of amorphous InGaZn₄O₇ and 12 Å of amorphous HfO₂, with two abrupt interfaces and no hydrogen. Both glasses were melted and quenched together, with walls to keep their cations from mixing, on the learned potential NEP89, and then annealed on the learned potential PET-MAD, while a restraint kept the layers from polarising along the normal. This one was chosen from 10 that r²SCAN relaxed, by their energies, gaps, built-in fields and odd coordinations. r²SCAN aged it by keeping whichever of 560 local disturbances lowered it, and relaxed its atoms and its period at a fixed area. It is one model of many possible local structures.", "method": "Plane-wave PAW DFT in our DFT code, with waves that fade out about a cutoff of 510 eV and end at 561, the one k-point (¼, ¼, ¼) and 0.01 eV of Gaussian smearing. The meta-GGA r²SCAN and the screened hybrid HSE06 each relaxed all the atoms, at a fixed lattice. The learned potential PET-MAD, which knows no charge, relaxed 46 starts near this site and proposed 23 forms. Rough neutral single points, and then the relaxed states' orbitals, suggested which charges could be stable with the Fermi level between about 0.0 and 4.1 eV on HSE06's scale below. No charge past ±4 was tried, nor past ±2 in a cell that differs from the clean one only by an O atom or an added H. r²SCAN relaxed the likeliest forms, and some that were built by rule, with the charge +4, +3, +2, +1 or 0. In each charge that it held, it also relaxed any new form among the lowest two that another learned potential found from those forms and 32 or more distortions. That search had two rounds, whose starts and forms are counted together, repeats included. The second had more and other distortions, and handed up to twice as many forms to r²SCAN. HSE06 relaxed the lowest of them and further starts, with the charge +2, +1 or 0. Each charge's lowest state was then solved again, in every functional, with a free spin and a search for lower electronic states. A charge counts only if it stays at the defect. Its periodic images are removed by this study's own solution of Komsa and Pasquarello's model, with a Gaussian charge and a fitted dipole between layers of calculated permittivity, lined up at the far atoms. As a check, HSE06 relaxed each state again in a cell of twice the area, without that search. A layer's band edges are calculated apart, in the same functional on a k-mesh, and lined up by the potential at its inner atoms. They are the bulk material's, and lack a thin layer's confinement, though a monolayer's are those of the lone sheet. A crystal's have r²SCAN's shift from spin–orbit coupling, which nothing else has, and a glass's lie in the tails of its bands. No energy has vibrations or temperature.", "known_errors": "Against 10 measured levels of dangling bonds at Si and SiC under SiO₂, HSE06 was 0.58 eV off on average (28% of the gap). That failed our check, as it did no better between like cases than predicting no change. On Si its +1/0 levels were on average 0.31 eV too low (28%), and its 0/−1 levels 0.13 eV too high (12%). On SiC those of a C adatom over a second-layer C, which may not be the measured centre, were 2.01 eV too high (62%). Against 46 measured levels of main-group defects in bulk crystals, placed in the middle of such stacks' channels, HSE06 gave a value for 43, and was 0.13 eV off on average (7% of the gap). That missed our marks, but beat predicting no change between like cases. Against 24 measured levels of transition metals placed likewise, HSE06 was 0.18 eV off on average (13% of the gap). That passed our check. Against 9 measured levels in insulators, which are less surely assigned, HSE06 gave a value for 7, and was 0.54 eV off on average (8% of the insulator's calculated gap), mostly too low. That missed our marks, but beat predicting no change between like cases. Against 36 measured valence offsets at insulators, HSE06 was 0.73 eV off on average (36% of their size), mostly too low. That missed our marks, but beat predicting no change between like cases. HSE06's isotropic hyperfine couplings were a median of 22% from 9 measured ones. That missed our marks, but beat predicting no change between like cases. A 4×4 k-mesh moved r²SCAN's formation energies of seven defects by up to 0.03 eV (about 1%) in a stack on Si that is 12 Å wide, and a Si vacancy's by 0.18 eV (about 5%) in one of 11 Å. The search for forms had one round unless the method says two, and it can miss a lower one, above all in a glass. After one round, a harder search put some charge over 0.1 eV lower in r²SCAN in 18 of 70 random defects, by 0.55 eV on average (19% of those formation energies) and up to 1.3. After two, a third round did so in 8 of 50 others, by 0.47 eV on average (23% of those formation energies) and up to 1.0. A state with fewer than two unpaired electrons had our DFT code's light search for lower electronic states, and its standard one lowered none of 180 such states. In 139 defects, VASP's r²SCAN levels on the same structures differed by 0.02 eV on average (0.8% of the first layer's HSE06 gap).", "notes": ["In HSE06 these atoms have left their sites in the clean stack, by up to 3.1 Å: in charge +2 and +1, O210. The energies and levels of such a charge include that rearrangement.", "In HSE06's charge +2 the stack's own anions have bonded to each other (O210–O213), which takes two holes. A level that makes such a bond may be the stack's own, and the search reaches it beside only some defects.", "The defect may have further levels in its own layer's wider gap, since a charge whose orbital lies in the bands of amorphous InGaZn₄O₇ can't be kept on it here.", "In HSE06 the valence band of amorphous HfO₂ reaches into the gap of amorphous InGaZn₄O₇, to 0.26 eV, so a level or a Fermi level under that lies in that band."], "conventions": "Edges, levels and orbitals count from each functional's own valence edge of amorphous InGaZn₄O₇, where that layer comes nearest to the defect. A formation energy has the Fermi level there, and exchanges atoms with graphite and hcp Hf. A solid element has its r²SCAN structure, a dense k-mesh, and no spin unless it's Cr, Mn, Fe, Co or Ni. A hybrid's energy for a metal is a doubtful zero, as the program often warned there of an unstable state, and its search lowered Co and Ni by 0.1 to 0.3 eV an atom. Atoms keep their numbers in the clean stack. The near atoms' places count from the defect's centre, with z across the layers. Each is at its periodic image nearest that, so a bond may cross the cell's edge. An IAO charge is an atom's charge in our DFT code's intrinsic atomic orbitals. A distortion includes any shift of whole layers against each other, which so small a cell can exaggerate.", "the_site_in_the_clean_stack_in_HSE06": {"atoms": [{"atom": "Hf175", "bonds_angstrom": ["O 1.939", "O 1.977", "O 2.015", "O 2.046", "O 2.187"], "iao_charge": 1.47}]}, "band_edges_eV": {"HSE06": {"amorphous InGaZn₄O₇": {"valence": 0.0, "conduction": 2.47}, "amorphous HfO₂": {"valence": 0.26, "conduction": 5.82}}, "HISS": {"amorphous InGaZn₄O₇": {"valence": 0.0, "conduction": 3.4}, "amorphous HfO₂": {"valence": 0.3, "conduction": 6.66}}, "TASK": {"amorphous InGaZn₄O₇": {"valence": 0.0, "conduction": 2.25}, "amorphous HfO₂": {"valence": 0.08, "conduction": 5.4}}, "r²SCAN": {"amorphous InGaZn₄O₇": {"valence": 0.0, "conduction": 1.32}, "amorphous HfO₂": {"valence": 0.12, "conduction": 4.57}}}, "lowest held charges as the Fermi level rises through the gap of amorphous InGaZn₄O₇": {"HSE06": ["+2", "0"], "HISS": ["+2", "0"], "TASK": ["+2", "0"], "r²SCAN": ["+2", "0"]}, "charge_transition_levels": [{"charges": "+2/+1", "eV": {"HSE06": 2.29, "HISS": 2.75, "TASK": 1.27, "r²SCAN": 1.2}, "against amorphous InGaZn₄O₇": {"in the gap": ["HSE06", "HISS", "TASK", "r²SCAN"]}, "in_HSE06": {"both_charges_can_be_the_lowest": false, "mass_weighted_distortion_angstrom_root_u": 13.2, "note": "The two charges differ in their bonds, so the distortion and any relaxation energy include that rebonding, which may have a barrier.", "from the edges of amorphous InGaZn₄O₇, eV": {"over_valence": 2.29, "under_conduction": 0.19}, "from the edges of amorphous HfO₂, eV": {"over_valence": 2.02, "under_conduction": 3.53}, "eV in a cell of twice the area": 2.22}}, {"charges": "+2/0", "eV": {"HSE06": 1.62, "HISS": 2.11, "TASK": 0.5, "r²SCAN": 0.66}, "against amorphous InGaZn₄O₇": {"in the gap": ["HSE06", "HISS", "TASK", "r²SCAN"]}, "in_HSE06": {"both_charges_can_be_the_lowest": true, "mass_weighted_distortion_angstrom_root_u": 18.7, "note": "The two charges differ in their bonds, so the distortion and any relaxation energy include that rebonding, which may have a barrier.", "from the edges of amorphous InGaZn₄O₇, eV": {"over_valence": 1.62, "under_conduction": 0.85}, "from the edges of amorphous HfO₂, eV": {"over_valence": 1.36, "under_conduction": 4.19}, "eV in a cell of twice the area": 1.59}}, {"charges": "+1/0", "eV": {"HSE06": 0.96, "HISS": 1.46, "TASK": -0.28, "r²SCAN": 0.13}, "against amorphous InGaZn₄O₇": {"in the gap": ["HSE06", "HISS", "r²SCAN"], "under the valence edge": ["TASK"]}, "in_HSE06": {"both_charges_can_be_the_lowest": false, "mass_weighted_distortion_angstrom_root_u": 22.0, "note": "The two charges differ in their bonds, so the distortion and any relaxation energy include that rebonding, which may have a barrier.", "from the edges of amorphous InGaZn₄O₇, eV": {"over_valence": 0.96, "under_conduction": 1.51}, "from the edges of amorphous HfO₂, eV": {"over_valence": 0.7, "under_conduction": 4.85}, "at the fixed atoms of charge +1": {"vertical_level_eV": 3.28, "relaxation_energy_eV": 2.32}, "eV in a cell of twice the area": 0.96}}], "U = E(q+1) + E(q−1) − 2E(q), in eV, by q": {"+1": {"HSE06": -1.32, "HISS": -1.29, "TASK": -1.56, "r²SCAN": -1.07}}, "charge_states": [{"charge": "+2", "formation_energy_eV": {"HSE06": 3.44, "HISS": 2.93, "r²SCAN": 5.86}, "in_HSE06": {"net_spin_moment_mu_B": 0, "atoms": [{"atom": "C264", "bonds_angstrom": {"O243": 1.255, "O195": 1.274, "O236": 1.31}, "bond_angles_degrees": [119.5, 119.6, 120.9], "iao_charge": 0.75}, {"atom": "In14", "bonds_angstrom": {"O137": 2.139, "O97": 2.174, "O92": 2.197, "O143": 2.2, "O132": 2.298, "O220": 2.463}, "iao_charge": 1.07, "iao_charge_in_the_clean_stack": 1.04}, {"atom": "O190", "bonds_angstrom": {"Hf174": 1.947, "Zn36": 2.029, "Zn32": 2.082}, "bond_angles_degrees": [95.6, 107.2, 153.9], "iao_charge": -1.0, "iao_charge_in_the_clean_stack": -1.03}, {"atom": "Zn29", "bonds_angstrom": {"O191": 1.968, "O68": 2.001, "O116": 2.03, "O122": 2.112}, "bond_angles_degrees": [81.5, 98.3, 111.2, 113.7, 116.8, 129.9], "iao_charge": 1.49, "iao_charge_in_the_clean_stack": 1.49}, {"atom": "O243", "bonds_angstrom": {"C264": 1.255, "Zn36": 2.122}, "bond_angles_degrees": [140.9], "iao_charge": -0.68, "iao_charge_in_the_clean_stack": -0.95}, {"atom": "Zn37", "bonds_angstrom": {"O220": 1.932, "O117": 1.984, "O127": 1.995, "O137": 2.075}, "bond_angles_degrees": [88.7, 101.0, 101.2, 102.8, 124.5, 129.8], "iao_charge": 1.49, "iao_charge_in_the_clean_stack": 1.5}, {"atom": "O210", "bonds_angstrom": {"O213": 1.482, "Hf182": 2.146, "Hf158": 2.202}, "bond_angles_degrees": [68.0, 69.5, 118.3], "iao_charge": -0.44, "iao_charge_in_the_clean_stack": -0.84}, {"atom": "O70", "bonds_angstrom": {"Hf177": 2.036, "Hf151": 2.198, "Hf157": 2.276}, "bond_angles_degrees": [102.9, 103.2, 141.1], "iao_charge": -0.82, "iao_charge_in_the_clean_stack": -0.83}], "new_bonds_angstrom": {"In14–O220": 2.46, "O94–Hf153": 2.45, "O133–Hf144": 2.3, "Hf158–O200": 2.38, "Hf158–O210": 2.2, "Hf179–O198": 2.74, "O195–C264": 1.27, "O210–O213": 1.48, "O236–C264": 1.31, "O243–C264": 1.26}, "broken_bonds_angstrom": {"In14–O190": 2.59, "Zn29–O243": 2.55, "Zn37–O210": 3.78, "O70–Hf153": 2.92, "O75–Hf165": 3.07, "O119–Hf171": 3.17, "Hf144–O200": 3.53, "Hf174–O243": 2.96}, "largest_move_of_a_host_atom_angstrom": {"within 5 Å": 1.49, "beyond": 0.51}, "included_correction_for_periodic_images_eV": 0.1, "near_atoms_angstrom": {"O243": [0.38, 0.77, -0.95], "C264": [-0.52, 1.31, -0.26], "O195": [-0.33, 1.5, 0.98], "O210": [-0.38, -1.35, 1.28], "O236": [-1.64, 1.71, -0.81], "O190": [1.81, -1.36, -1.9], "Zn36": [0.73, 0.02, -2.91], "Hf150": [1.65, 2.22, 1.58], "O213": [0.12, -1.91, 2.55], "Hf158": [-1.14, -0.18, 2.99], "Hf174": [3.09, -0.4, -0.8], "O245": [3.18, 1.16, 0.52], "O220": [-0.67, -1.29, -3.16], "O191": [1.33, 3.26, -0.21], "O81": [2.94, -1.97, 0.5], "Zn37": [-0.94, -2.9, -2.12], "O117": [0.16, -3.67, -0.66], "Zn29": [1.7, 2.65, -2.05], "Hf182": [-0.57, -3.48, 1.33], "Zn32": [2.09, -3.21, -0.97], "O68": [0.46, 1.93, -3.44], "O116": [3.21, 1.32, -2.28], "O127": [-2.72, -3.72, -1.74], "O97": [2.09, -0.62, -4.49], "In14": [1.21, -2.57, -4.11], "O92": [2.68, -3.74, -2.97], "O137": [-0.34, -4.01, -3.77], "O122": [1.85, 4.23, -3.45], "O143": [0.07, -1.94, -5.89], "O132": [2.23, -3.44, -5.98], "Hf157": [5.37, -0.61, 4.88], "Hf177": [4.43, 1.38, 7.44], "O70": [-5.33, -0.2, 7.09], "Hf151": [-5.28, -1.23, 9.03]}}, "change of HSE06's formation energy in a cell of twice the area, eV": 0.03, "higher_forms_without_the_electronic_search": {"r²SCAN": [{"eV_higher": 0.39, "net_spin_moment_mu_B": 0, "new_bonds_angstrom": {"Zn36–O210": 2.13, "O94–Hf153": 2.44, "O133–Hf144": 2.32, "Hf150–O243": 2.18, "Hf158–O200": 2.65, "Hf174–O210": 2.81, "Hf179–O198": 2.75, "O195–C264": 1.29, "O210–C264": 1.26, "O236–C264": 1.32, "O243–O245": 1.5}, "broken_bonds_angstrom": {"Zn29–O243": 3.96, "Zn36–O243": 4.43, "Zn37–O210": 3.99, "O70–Hf153": 3.0, "O75–Hf165": 3.02, "O119–Hf171": 3.12, "Hf144–O200": 3.37, "Hf164–O233": 2.87, "Hf182–O210": 4.84}}, {"eV_higher": 1.02, "net_spin_moment_mu_B": 0, "new_bonds_angstrom": {"In14–O220": 2.35, "O94–Hf153": 2.53, "O133–Hf144": 2.29, "Hf158–O200": 2.5, "Hf179–O198": 2.69, "O195–C264": 1.26, "O210–C264": 1.25, "O236–O243": 1.46, "O243–C264": 1.38}, "broken_bonds_angstrom": {"In14–O190": 2.98, "Zn29–O243": 4.1, "Zn36–O243": 3.2, "O75–Hf165": 3.08, "O119–Hf171": 3.14, "Hf144–O200": 3.45, "Hf158–O195": 2.88, "Hf164–O233": 2.9, "Hf174–O243": 4.82}}]}}, {"charge": "+1", "formation_energy_eV": {"HSE06": 5.72, "HISS": 5.69, "r²SCAN": 7.05}, "in_HSE06": {"net_spin_moment_mu_B": 1, "atoms": [{"atom": "C264", "bonds_angstrom": {"O210": 1.251, "O195": 1.274, "O236": 1.313}, "bond_angles_degrees": [119.1, 119.2, 121.7], "iao_charge": 0.75}, {"atom": "O243", "bonds_angstrom": {"Hf150": 2.08, "Hf174": 2.095}, "bond_angles_degrees": [118.5], "iao_charge": -0.49, "iao_charge_in_the_clean_stack": -0.95}, {"atom": "Zn29", "bonds_angstrom": {"O191": 1.964, "O116": 1.997, "O68": 2.006, "O122": 2.103}, "bond_angles_degrees": [82.4, 98.1, 112.9, 114.3, 114.7, 130.1], "iao_charge": 1.49, "iao_charge_in_the_clean_stack": 1.49}, {"atom": "Zn36", "bonds_angstrom": {"O220": 1.942, "O68": 2.008, "O190": 2.045, "O210": 2.102, "O97": 2.198}, "iao_charge": 1.5, "iao_charge_in_the_clean_stack": 1.49}, {"atom": "Zn37", "bonds_angstrom": {"O220": 1.93, "O117": 1.988, "O127": 1.99, "O137": 2.081}, "bond_angles_degrees": [89.1, 100.7, 100.7, 101.8, 123.1, 132.1], "iao_charge": 1.49, "iao_charge_in_the_clean_stack": 1.5}, {"atom": "O210", "bonds_angstrom": {"C264": 1.251, "Zn36": 2.102}, "bond_angles_degrees": [145.5], "iao_charge": -0.68, "iao_charge_in_the_clean_stack": -0.84}, {"atom": "O70", "bonds_angstrom": {"Hf177": 2.026, "Hf151": 2.178, "Hf157": 2.278}, "bond_angles_degrees": [102.8, 104.0, 142.0], "iao_charge": -0.82, "iao_charge_in_the_clean_stack": -0.83}, {"atom": "Hf153", "bonds_angstrom": {"O69": 2.01, "O115": 2.016, "O184": 2.082, "O194": 2.099, "O200": 2.186, "O224": 2.38, "O94": 2.467}, "iao_charge": 1.53, "iao_charge_in_the_clean_stack": 1.52}], "new_bonds_angstrom": {"In14–O220": 2.49, "Zn29–O122": 2.1, "Zn36–O210": 2.1, "Zn46–O245": 2.17, "O94–Hf153": 2.47, "O133–Hf144": 2.32, "Hf150–O243": 2.08, "Hf158–O200": 2.6, "O195–C264": 1.27, "O210–C264": 1.25, "O236–C264": 1.31}, "broken_bonds_angstrom": {"Zn29–O243": 4.08, "Zn36–O243": 4.21, "Zn37–O210": 4.02, "O70–Hf153": 3.0, "O75–Hf165": 3.02, "O119–Hf171": 3.1, "Hf144–O200": 3.38, "Hf164–O233": 2.85, "Hf182–O210": 4.92}, "largest_move_of_a_host_atom_angstrom": {"within 5 Å": 3.1, "beyond": 0.7}, "hirshfeld_spins": {"O243": 0.72, "O245": 0.2}, "hyperfine_couplings_MHz": [{"atom": "O243", "isotope": "O-17", "isotropic": -43.4, "principal_values": [-283.6, 76.1, 77.3]}, {"atom": "O245", "isotope": "O-17", "isotropic": -56.7, "principal_values": [-129.2, -20.8, -20.2]}, {"atom": "O213", "isotope": "O-17", "isotropic": -8.2, "principal_values": [-14.4, -5.2, -5.1]}, {"atom": "O225", "isotope": "O-17", "isotropic": -4.9, "principal_values": [-9.9, -2.4, -2.3]}], "included_correction_for_periodic_images_eV": -0.01, "near_atoms_angstrom": {"O210": [0.28, 0.76, -1.04], "C264": [-0.58, 1.28, -0.3], "O195": [-0.39, 1.44, 0.95], "O243": [1.96, 0.08, 1.06], "O213": [-0.18, -1.64, 1.87], "O236": [-1.7, 1.73, -0.83], "O190": [1.74, -1.43, -1.93], "Zn36": [0.7, 0.01, -2.96], "Hf174": [2.93, -0.46, -0.72], "Hf150": [1.71, 2.11, 1.48], "Hf158": [-1.08, -0.22, 2.92], "O191": [1.33, 3.19, -0.27], "O220": [-0.72, -1.3, -3.18], "Zn37": [-0.94, -2.9, -2.13], "Zn29": [1.67, 2.63, -2.12], "O81": [3.03, -2.21, 0.38], "O117": [0.15, -3.71, -0.68], "O245": [3.52, 1.38, 0.31], "O68": [0.4, 1.92, -3.5], "O116": [3.11, 1.25, -2.32], "O127": [-2.72, -3.72, -1.76], "O194": [-1.16, -0.88, 4.8], "O97": [2.09, -0.66, -4.52], "O200": [-1.63, 1.64, 4.65], "O137": [-0.34, -4.02, -3.78], "O122": [1.85, 4.21, -3.49], "O115": [-4.1, 1.01, 4.84], "Hf153": [-2.62, 0.15, 5.9], "O184": [-3.83, -1.46, 5.37], "O94": [-0.51, 0.33, 7.17], "Hf157": [5.38, -0.61, 4.88], "O224": [-2.09, -1.67, 7.35], "O69": [-2.76, 1.43, 7.44], "Hf177": [4.44, 1.37, 7.43], "O70": [-5.34, -0.22, 7.1], "Hf151": [-5.26, -1.23, 9.03]}}, "change of HSE06's formation energy in a cell of twice the area, eV": -0.04, "higher_forms_without_the_electronic_search": {"HSE06": [{"eV_higher": 0.09, "net_spin_moment_mu_B": 1, "new_bonds_angstrom": {"In14–O220": 2.42, "Zn24–O230": 2.27, "O82–Hf152": 2.73, "O94–Hf153": 2.47, "O133–Hf144": 2.32, "Hf158–O200": 2.62, "Hf171–O202": 2.71, "O195–C264": 1.29, "O210–C264": 1.24, "O243–C264": 1.3}, "broken_bonds_angstrom": {"Zn29–O243": 2.47, "Zn37–O137": 2.93, "O70–Hf153": 2.93, "O75–Hf165": 3.0, "O119–Hf171": 3.19, "Hf144–O200": 3.35, "Hf182–O210": 3.25}}], "r²SCAN": [{"eV_higher": 0.05, "net_spin_moment_mu_B": 1, "new_bonds_angstrom": {"In14–O220": 2.43, "O82–Hf152": 2.78, "O94–Hf153": 2.5, "O133–Hf144": 2.33, "Hf158–O200": 2.66, "Hf171–O202": 2.74, "O195–C264": 1.3, "O210–C264": 1.25, "O243–C264": 1.31}, "broken_bonds_angstrom": {"Zn29–O243": 2.46, "Zn37–O137": 2.88, "O70–Hf153": 2.9, "O119–Hf171": 3.15, "Hf144–O200": 3.32, "Hf182–O210": 3.19}}, {"eV_higher": 0.12, "net_spin_moment_mu_B": 1, "new_bonds_angstrom": {"In14–O220": 2.48, "O94–Hf153": 2.5, "O133–Hf144": 2.36, "Hf158–O210": 2.09, "O195–C264": 1.28, "O236–C264": 1.31, "O243–C264": 1.26}, "broken_bonds_angstrom": {"Zn29–O243": 2.52, "Zn37–O210": 3.38, "O70–Hf153": 2.98, "O75–Hf165": 2.99, "O119–Hf171": 3.14, "Hf144–O200": 3.19, "Hf174–O243": 2.83}}, {"eV_higher": 0.23, "net_spin_moment_mu_B": 1, "new_bonds_angstrom": {"In14–O220": 2.41, "O94–Hf153": 2.5, "O133–Hf144": 2.33, "Hf158–O200": 2.75, "Hf179–O198": 2.78, "O195–C264": 1.3, "O236–C264": 1.3, "O243–C264": 1.26}, "broken_bonds_angstrom": {"Zn29–O243": 2.5, "Zn37–O137": 3.03, "O70–Hf153": 2.94, "O75–Hf165": 2.97, "O119–Hf171": 3.11, "Hf144–O200": 3.3}}, {"eV_higher": 0.62, "net_spin_moment_mu_B": 1, "new_bonds_angstrom": {"O94–Hf153": 2.47, "O133–Hf144": 2.33, "Hf158–O200": 2.75, "O195–C264": 1.38, "O210–C264": 1.38, "O236–C264": 1.44, "O243–C264": 1.38}, "broken_bonds_angstrom": {"Zn37–O210": 3.14, "O70–Hf153": 3.0, "O119–Hf171": 3.08, "Hf144–O200": 3.3, "Hf182–O210": 3.42}}, {"eV_higher": 1.31, "net_spin_moment_mu_B": 1, "new_bonds_angstrom": {"In14–O220": 2.49, "O82–Hf152": 2.65, "O94–Hf153": 2.62, "O133–Hf144": 2.29, "Hf158–O200": 2.17, "Hf171–O202": 2.73, "Hf179–O198": 2.78, "O195–C264": 1.25, "O210–C264": 1.26, "O213–C264": 1.35}, "broken_bonds_angstrom": {"O75–Hf165": 2.98, "O119–Hf171": 3.18, "Hf144–O200": 3.47, "Hf150–O195": 2.92}}]}}, {"charge": "0", "formation_energy_eV": {"HSE06": 6.68, "HISS": 7.15, "r²SCAN": 7.18}, "in_HSE06": {"net_spin_moment_mu_B": 0, "atoms": [{"atom": "C264", "bonds_angstrom": {"O210": 1.243, "O243": 1.293, "O195": 1.302}, "bond_angles_degrees": [115.0, 119.8, 125.0], "iao_charge": 0.76}, {"atom": "Zn29", "bonds_angstrom": {"O191": 1.962, "O68": 1.989, "O116": 2.022, "O122": 2.137}, "bond_angles_degrees": [80.6, 96.2, 106.7, 116.3, 120.7, 128.4], "iao_charge": 1.49, "iao_charge_in_the_clean_stack": 1.49}, {"atom": "O243", "bonds_angstrom": {"C264": 1.293, "Zn36": 2.155, "Hf174": 2.304}, "bond_angles_degrees": [87.8, 119.3, 126.6], "iao_charge": -0.69, "iao_charge_in_the_clean_stack": -0.95}, {"atom": "Zn37", "bonds_angstrom": {"O220": 1.931, "O117": 2.015, "O127": 2.05, "O210": 2.098}, "bond_angles_degrees": [91.2, 96.2, 98.5, 116.0, 120.4, 134.3], "iao_charge": 1.5, "iao_charge_in_the_clean_stack": 1.5}, {"atom": "O137", "bonds_angstrom": {"Zn28": 1.868, "In14": 2.084, "In21": 2.225}, "bond_angles_degrees": [91.2, 118.7, 134.4], "iao_charge": -1.04, "iao_charge_in_the_clean_stack": -1.09}, {"atom": "Hf182", "bonds_angstrom": {"O213": 1.938, "O136": 2.05, "O199": 2.091, "O233": 2.1, "O117": 2.119, "O192": 2.462}, "iao_charge": 1.55, "iao_charge_in_the_clean_stack": 1.56}, {"atom": "O210", "bonds_angstrom": {"C264": 1.243, "Zn37": 2.098}, "bond_angles_degrees": [131.9], "iao_charge": -0.64, "iao_charge_in_the_clean_stack": -0.84}], "new_bonds_angstrom": {"In14–O220": 2.44, "O195–C264": 1.3, "O210–C264": 1.24, "O243–C264": 1.29}, "broken_bonds_angstrom": {"Zn29–O243": 2.58, "Zn37–O137": 2.93, "Hf182–O210": 3.05}, "largest_move_of_a_host_atom_angstrom": {"within 5 Å": 0.96, "beyond": 0.34}, "included_correction_for_periodic_images_eV": -0.02, "near_atoms_angstrom": {"C264": [0.0, 0.0, 0.0], "O210": [-0.81, -0.93, -0.15], "O243": [0.85, 0.39, -0.89], "O195": [0.09, 0.6, 1.15], "O236": [-1.96, 1.8, -0.88], "O213": [-0.03, -1.93, 2.34], "Zn37": [-1.0, -2.4, -1.64], "Zn36": [0.8, -0.04, -3.0], "Hf150": [1.63, 2.15, 1.57], "Hf174": [2.99, -0.46, -0.86], "Hf158": [-1.08, -0.38, 2.96], "O190": [1.89, -1.64, -2.08], "O191": [1.18, 3.15, -0.18], "O245": [3.24, 1.12, 0.44], "O220": [-0.68, -1.28, -3.18], "O81": [2.9, -2.0, 0.47], "Zn29": [1.63, 2.58, -2.01], "O117": [0.13, -3.69, -0.58], "Hf182": [-0.58, -3.55, 1.41], "O68": [0.42, 1.86, -3.41], "O116": [3.15, 1.29, -2.34], "O136": [-2.57, -3.59, 0.94], "O127": [-2.67, -3.58, -1.72], "In14": [1.15, -2.63, -4.06], "O199": [0.95, -4.97, 1.6], "O192": [-1.29, 5.27, 0.54], "O233": [-1.6, -4.37, 3.05], "O137": [-0.34, -4.09, -3.95], "O122": [1.82, 4.14, -3.46], "Zn28": [0.14, 5.16, -3.55], "In21": [-1.93, -4.79, -5.33]}}, "change of HSE06's formation energy in a cell of twice the area, eV": -0.04, "higher_forms_without_the_electronic_search": {"HSE06": [{"eV_higher": 0.1, "net_spin_moment_mu_B": 0, "new_bonds_angstrom": {"Zn24–O230": 2.25, "Zn46–O245": 2.21, "Zn64–O97": 2.06, "Hf150–O243": 2.22, "Hf158–O210": 2.33, "Hf168–O210": 2.47, "O195–C264": 1.28, "O210–C264": 1.27, "O236–C264": 1.29}, "broken_bonds_angstrom": {"Zn24–O236": 2.6, "Zn29–O243": 2.6, "Zn36–O97": 3.53, "Zn37–O210": 4.0, "Hf150–O196": 3.09, "Hf168–O218": 3.2, "Hf182–O210": 3.62}}], "r²SCAN": [{"eV_higher": 0.14, "net_spin_moment_mu_B": 0, "new_bonds_angstrom": {"Zn24–O230": 2.25, "Zn46–O245": 2.22, "Zn64–O97": 2.07, "Hf150–O243": 2.23, "Hf158–O210": 2.33, "Hf168–O210": 2.45, "O195–C264": 1.28, "O210–C264": 1.27, "O236–C264": 1.3}, "broken_bonds_angstrom": {"Zn24–O236": 2.58, "Zn29–O243": 2.61, "Zn36–O97": 3.53, "Zn37–O210": 3.99, "Hf150–O196": 3.1, "Hf168–O218": 3.21, "Hf182–O210": 3.61}}, {"eV_higher": 0.43, "net_spin_moment_mu_B": 0, "new_bonds_angstrom": {"Zn46–O245": 2.28, "Hf150–O243": 2.33, "O195–C264": 1.26, "O210–C264": 1.27, "O243–C264": 1.32}, "broken_bonds_angstrom": {"Zn29–O243": 3.43, "Zn36–O243": 3.34, "Hf150–O195": 3.29, "Hf164–O233": 2.87, "Hf168–O218": 3.13}}, {"eV_higher": 0.65, "net_spin_moment_mu_B": 0, "new_bonds_angstrom": {"In14–O220": 2.46, "Zn36–O210": 2.02, "Zn46–O245": 2.03, "Zn64–O97": 2.19, "O94–Hf153": 2.5, "O133–Hf144": 2.33, "Hf150–O243": 1.95, "Hf158–O200": 2.63, "O195–C264": 1.27, "O210–C264": 1.26, "O236–C264": 1.32}, "broken_bonds_angstrom": {"Zn29–O243": 4.06, "Zn36–O97": 2.53, "Zn36–O243": 3.98, "Zn37–O210": 4.09, "O70–Hf153": 2.98, "O75–Hf165": 2.97, "O119–Hf171": 3.06, "Hf144–O200": 3.34, "Hf158–O195": 2.85, "Hf164–O233": 2.85, "Hf182–O210": 5.07}}, {"eV_higher": 0.71, "net_spin_moment_mu_B": 0, "new_bonds_angstrom": {"In14–O220": 2.37, "Zn64–O97": 2.11, "Hf158–O210": 2.36, "Hf168–O210": 2.28, "O210–C264": 1.28, "O236–C264": 1.33, "O243–C264": 1.24}, "broken_bonds_angstrom": {"In14–O190": 2.51, "Zn29–O243": 3.39, "Zn36–O97": 2.87, "Zn37–O210": 4.09, "Zn64–O109": 2.52, "Hf150–O196": 3.13, "Hf164–O233": 2.94, "Hf168–O218": 3.27, "Hf174–O243": 3.4, "Hf182–O210": 3.75}}, {"eV_higher": 0.78, "net_spin_moment_mu_B": 0, "new_bonds_angstrom": {"Zn24–O230": 2.28, "Zn37–O131": 2.2, "O82–Hf152": 2.77, "O94–Hf153": 2.52, "O133–Hf144": 2.42, "Hf158–O210": 2.19, "Hf171–O202": 2.71, "O195–C264": 1.29, "O236–C264": 1.3, "O243–C264": 1.27}, "broken_bonds_angstrom": {"Zn29–O243": 2.5, "Zn37–O117": 2.67, "Zn37–O137": 3.79, "O70–Hf153": 2.99, "O75–Hf165": 2.99, "O119–Hf171": 3.17, "Hf144–O200": 3.04}}]}}], "to_add_to_HSE06's_formation_energies_eV": {"with Hf from amorphous HfO₂ that is in equilibrium with the element O": -10.39}, "charges_tried_and_not_held": {"r²SCAN": {"+4": "a hole lay in the stack's own filled states, wholly or in part", "+3": "a hole lay in the stack's own filled states, wholly or in part"}}, "agreement_of_the_functionals": {"formation_energies_of_one_sign": "3 of 3"}, "run_times": ["r²SCAN relaxation in our DFT code, 29 runs (263 atoms): 108 to 2,232 s each on 16 vCPUs (AMD EPYC, AMD EPYC 9755, Intel Xeon, Intel Xeon 6975P-C).", "search of the defect's forms with the learned potential PET-MAD, 2 runs (263 atoms): 375 to 455 s each on 16 vCPUs (AMD EPYC).", "r²SCAN single point with a search for lower states in our DFT code, 5 runs (263 atoms): 168 to 642 s each on 32 vCPUs (AMD EPYC, AMD EPYC 9755).", "r²SCAN rough single points on the proposed forms in our DFT code, 4 runs (263 atoms): 206 to 353 s each on 16 vCPUs (AMD EPYC, AMD EPYC 9755, Intel Xeon).", "relaxations with a learned potential, and not DFT, 6 runs (263 atoms): 8 to 22 s each on one shared H100.", "HSE06 relaxation in our DFT code, 2 runs (263 to 526 atoms): 42 to 44 s each on one H200.", "HSE06 single point with a search for lower states in our DFT code (263 atoms): 1,211 s on 32 vCPUs (AMD EPYC).", "HSE06 relaxation in our DFT code, 5 runs (263 atoms): 425 to 2,691 s each on 32 vCPUs (AMD EPYC, Intel Xeon).", "HSE06 single point with a search for lower states in our DFT code, 4 runs (263 atoms): 66 to 143 s each on one H100.", "HISS single point with a search for lower states in our DFT code, 3 runs (263 atoms): 84 to 93 s each on one H100.", "HISS single point with a search for lower states in our DFT code (263 atoms): 1,617 s on 32 vCPUs (AMD EPYC).", "TASK single point with a search for lower states in our DFT code, 3 runs (263 atoms): 20 s each on one H100.", "TASK single point with a search for lower states in our DFT code (263 atoms): 174 s on 32 vCPUs (AMD EPYC).", "r²SCAN relaxation in our DFT code (263 atoms): 21 s on one H100.", "HSE06 relaxation in our DFT code, 3 runs (526 atoms): 99 to 218 s each on one H100."]}